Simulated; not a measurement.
{"material": "Fm-3m TiN(100) on P6₃/mmc ZrNi₃(10-10)", "family": "joints between two conductors", "design": {"substrate": "ZrNi3", "film": "TiN", "fit": 1}, "method": "One abrupt interface between two stoichiometric slabs in vacuum, at 0 K, with the film strained to the substrate. Indices are on the axes of each space group's standard setting. Each crystal was relaxed beforehand in r²SCAN+rVV10 in VASP. The learned potential PET-MAD ranked its faces and endings, and with D3 chose the arrangement, and but for magnetic metals and some other magnets set the film's thinning and inner displacements and each slab's far face, which DFT holds as they are. r²SCAN+rVV10 in our DFT code (PAW, 480 eV, dipole correction) relaxed up to 6 Å on each side of the interface, and the same atoms of each slab alone, for up to three pairs of endings. The values are those of the pair with the highest work of separation less the cost of its two cuts, which is the potential's less what the bare slabs gain in DFT.", "check_against_measurements": {"summary": "The works were compared with published values for 30 pairs. The 6 pairs of solid elements, whose values rest on estimated surface energies, were 0.27 J/m² off (root mean square), but the 24 of a metal on a carbide, nitride or boride, mostly measured as liquid drops and then raised by 28% (the median by which the solid metals' calculated surface energies exceed their liquids' measured surface tensions), were 1.3 J/m² too high on average, and their differences hardly beat predicting none (1.15 against 1.26 J/m²). The work functions of 41 faces, nearly all of elements, were 0.31 eV off, and 0.11 eV too low on average. Works between other compounds, and the distance, are unchecked. About a fifth of the library was added after this comparison: most of its magnets, ordered alloys and semimetals, every crystal of over 24 atoms, and those with Pr, Nd or a noble gas.", "properties": {"work of separation": {"bar": "missed, with an error in a change of 1.18 J/m², against a bar of 0.45 and 1.44 for predicting no change", "least_change_taken_as_resolved": "1.45 J/m²"}, "contact potential": {"bar": "missed, with an error in a change of 0.41 eV, against a bar of 0.30 and 0.82 for predicting no change", "least_change_taken_as_resolved": "0.45 eV"}}}, "warnings": ["Nothing tests how far the two crystals would react in time, or whether this interface could be grown. Other faces, endings or oxygen contents can give very different values."], "substrate": {"formula": "ZrNi3", "space_group": "P6_3/mmc", "lattice_lengths_A": [5.248, 5.248, 4.263], "face": "(10-10)", "cells_in_the_ending": 1, "outer_planes_before_relaxing": "Ni₂, ZrNi at 0.8 Å, ZrNi at 2.4 Å", "on_the_relaxed_bare_face": "each element's outermost atom lies at a depth of 0.0 Å for Ni and 0.8 Å for Zr", "bare_work_function_eV": 4.9}, "film": {"formula": "TiN", "space_group": "Fm-3m", "lattice_lengths_A": [4.233, 4.233, 4.233], "face": "(100)", "cells_in_the_ending": 1, "outer_planes_before_relaxing": "TiN, TiN at 2.1 Å", "on_the_relaxed_bare_face": "each element's outermost atom lies at a depth of 0.0 Å for N and 0.2 Å for Ti", "note": "The lattice lengths are the unstrained crystal's, and the bare levels the strained film's.", "bare_work_function_eV": 2.82}, "fit": "10 cells of TiN(100) on 4 of ZrNi₃(10-10), with [001] along [0001], in 89.5 Å² and 216 atoms; the film is strained by +0.7% and −0.8% in the plane and +0.2% along its normal", "values": {"work_of_separation_J_per_m2": 2.57, "shortest_distance_across_A": 1.92, "contact_potential_eV": -2.08}, "standard_errors": {}, "definitions": {"work_of_separation_J_per_m2": "The energy to part the interface into two relaxed slabs, with the film still strained.", "shortest_distance_across_A": "The shortest distance between an atom of the substrate and one of the film.", "contact_potential_eV": "The film's work function less the substrate's, on the bare faces that join."}, "search": ["the learned potential PET-MAD, with D3's dispersion, relaxed 32 placings of 2 pairs of endings, and has a work of separation of 2.72 J/m² for this one", "ZrNi₃ ends, before relaxing and in one cell of its face, in Ni₂, ZrNi at 0.8 Å, ZrNi at 2.4 Å", "TiN ends, before relaxing and in one cell of its face, in TiN, TiN at 2.1 Å"], "other_endings": ["in the same DFT with ZrNi₃ ending in ZrNi, Ni₂ at 0.8 Å, Ni₂ at 2.2 Å, ZrNi at 3.0 Å, which ranks 0.50 J/m² behind: contact potential −1.12 eV and work of separation 2.00 J/m², with a bare work function of 3.94 eV for ZrNi₃ and N–Ni nearest across (its joined cell's furthest atom, of Zr, moved 0.63 Å)"], "bonding": "shortest distance across 1.92 Å (N–Ni, the film's atom first); contacts within 1.17 times their covalent radii and 0.7 Å of both atoms' shortest: N–Ni 6.7 per nm² at 1.92–2.08 Å, Ti–Ni 10.1 per nm² at 2.30–2.91 Å, N–Zr 2.2 per nm² at 2.47–2.73 Å, Ti–Zr 4.5 per nm² at 3.11–3.16 Å", "structure": {"cell_A": [[4.263, 0.0, 0.0], [0.0, 20.993, 0.0], [0.0, 0.0, 38.4]], "symbols": "Ni Ni Ni Zr Zr Ni Ni Ni Ni Ni Ni Zr Zr Ni Ni Ni Ni Ni Ni Zr Zr Ni Ni Ni Ni Ni Ni Zr Zr Ni Ni Ni Ni Ni Ni Zr Zr Ni Ni Ni Ni Ni Ni Zr Zr Ni Ni Ni Ni Ni Ni Zr Zr Ni Ni Ni Ni Ni Ni Zr Zr Ni Ni Ni Ni Ni Ni Zr Zr Ni Ni Ni Ni Ni Ni Zr Zr Ni Ni Ni Ni Ni Ni Zr Zr Ni Ni Ni Ni Ni Ni Zr Zr Ni Ni Ni Ti N Ti N Ti N Ti N Ti N Ti N Ti N Ti N Ti N Ti N Ti N Ti N Ti N Ti N Ti N Ti N Ti N Ti N Ti N Ti N Ti N Ti N Ti N Ti N Ti N Ti N Ti N Ti N Ti N Ti N Ti N Ti N Ti N Ti N Ti N Ti N Ti N Ti N Ti N Ti N Ti N Ti N Ti N Ti N Ti N Ti N Ti N Ti N Ti N Ti N Ti N Ti N Ti N Ti N Ti N Ti N Ti N Ti N Ti N Ti N", "substrate_atoms": 96, "positions_from_the_learned_potential_A": [[1.07, 1.23, 6.83], [1.07, 4.02, 6.83], [3.2, 0.0, 7.44], [3.2, 2.62, 7.54], [1.07, 5.25, 9.03], [1.07, 2.62, 9.16], [3.2, 1.41, 9.87], [3.2, 3.84, 9.87], [1.07, 3.85, 11.28], [1.07, 1.4, 11.28], [3.2, 2.62, 11.98], [3.2, 0.0, 12.08], [1.07, 2.62, 13.6], [1.07, 0.0, 13.7], [3.2, 4.06, 14.41], [3.2, 1.19, 14.4], [1.06, 1.21, 15.8], [1.07, 4.09, 15.85], [3.2, 5.27, 16.67], [3.2, 2.7, 16.54], [1.06, 5.36, 18.42], [1.07, 2.74, 18.16], [3.2, 1.46, 18.59], [3.19, 3.82, 19.06], [1.07, 6.48, 6.83], [1.07, 9.27, 6.83], [3.2, 5.25, 7.44], [3.2, 7.87, 7.54], [1.07, 10.5, 9.03], [1.07, 7.87, 9.16], [3.2, 6.66, 9.87], [3.2, 9.08, 9.87], [1.07, 9.1, 11.28], [1.07, 6.65, 11.28], [3.2, 7.87, 11.98], [3.2, 5.25, 12.08], [1.07, 7.87, 13.6], [1.07, 5.25, 13.7], [3.2, 9.29, 14.39], [3.2, 6.45, 14.41], [1.06, 6.45, 15.84], [1.06, 9.29, 15.82], [3.2, 10.48, 16.57], [3.2, 7.85, 16.52], [1.06, 10.45, 18.32], [1.06, 7.89, 18.06], [3.19, 6.86, 18.96], [3.2, 9.15, 18.71], [1.07, 11.72, 6.83], [1.07, 14.52, 6.83], [3.2, 10.5, 7.44], [3.2, 13.12, 7.54], [1.07, 15.74, 9.03], [1.07, 13.12, 9.16], [3.2, 11.91, 9.87], [3.2, 14.33, 9.87], [1.07, 14.34, 11.28], [1.07, 11.9, 11.28], [3.2, 13.12, 11.98], [3.2, 10.5, 12.08], [1.07, 13.12, 13.6], [1.07, 10.5, 13.7], [3.2, 14.55, 14.39], [3.2, 11.7, 14.39], [1.07, 11.67, 15.83], [1.07, 14.52, 15.78], [3.2, 15.79, 16.48], [3.2, 13.04, 16.56], [1.07, 15.72, 18.0], [1.07, 13.04, 18.22], [3.19, 11.9, 19.09], [3.2, 14.29, 18.59], [1.07, 16.97, 6.83], [1.07, 19.76, 6.83], [3.2, 15.75, 7.44], [3.2, 18.37, 7.54], [1.07, 0.0, 9.03], [1.07, 18.37, 9.16], [3.2, 17.16, 9.87], [3.2, 19.58, 9.87], [1.07, 19.59, 11.28], [1.07, 17.15, 11.28], [3.2, 18.37, 11.98], [3.2, 15.74, 12.08], [1.07, 18.37, 13.6], [1.07, 15.74, 13.7], [3.2, 19.72, 14.45], [3.2, 17.02, 14.44], [1.07, 17.02, 15.8], [1.07, 19.73, 15.82], [3.2, 20.94, 16.51], [3.2, 18.37, 16.97], [1.07, 0.05, 18.06], [1.06, 18.33, 19.16], [3.2, 16.62, 19.16], [3.2, 20.07, 19.18], [3.2, 20.38, 31.38], [1.06, 20.38, 31.57], [1.06, 20.38, 29.38], [3.19, 20.38, 29.4], [3.19, 20.38, 27.3], [1.06, 20.38, 27.27], [1.06, 20.39, 25.19], [3.19, 20.38, 25.2], [3.19, 20.37, 23.13], [1.06, 20.37, 23.1], [1.06, 20.36, 21.07], [3.19, 20.35, 21.07], [3.2, 3.58, 31.38], [1.06, 3.58, 31.57], [1.06, 3.58, 29.38], [3.19, 3.58, 29.4], [3.19, 3.59, 27.3], [1.06, 3.58, 27.27], [1.06, 3.59, 25.16], [3.19, 3.59, 25.17], [3.19, 3.57, 23.07], [1.06, 3.58, 23.03], [1.06, 3.47, 20.89], [3.19, 3.53, 20.97], [1.06, 1.48, 31.38], [3.2, 1.49, 31.57], [3.19, 1.48, 29.38], [1.06, 1.48, 29.4], [1.06, 1.49, 27.3], [3.19, 1.49, 27.27], [3.19, 1.5, 25.18], [1.06, 1.49, 25.2], [1.06, 1.49, 23.09], [3.19, 1.48, 23.06], [3.19, 1.43, 20.95], [1.06, 1.41, 21.01], [3.2, 7.78, 31.38], [1.06, 7.78, 31.57], [1.06, 7.78, 29.38], [3.19, 7.78, 29.4], [3.19, 7.78, 27.3], [1.06, 7.78, 27.27], [1.06, 7.78, 25.13], [3.19, 7.78, 25.13], [3.19, 7.78, 22.98], [1.06, 7.78, 22.94], [1.06, 7.8, 20.67], [3.19, 7.76, 20.82], [1.06, 5.68, 31.38], [3.2, 5.68, 31.57], [3.19, 5.68, 29.38], [1.06, 5.68, 29.4], [1.06, 5.68, 27.3], [3.19, 5.68, 27.27], [3.19, 5.7, 25.14], [1.06, 5.69, 25.15], [1.06, 5.69, 22.98], [3.19, 5.68, 23.03], [3.19, 5.6, 21.0], [1.06, 5.63, 20.87], [3.2, 11.98, 31.38], [1.06, 11.98, 31.57], [1.06, 11.98, 29.38], [3.19, 11.98, 29.4], [3.19, 11.98, 27.3], [1.06, 11.98, 27.27], [1.06, 11.97, 25.16], [3.19, 11.97, 25.18], [3.19, 11.99, 23.08], [1.06, 11.98, 23.04], [1.06, 12.09, 20.94], [3.19, 12.03, 21.0], [1.06, 9.88, 31.38], [3.2, 9.88, 31.57], [3.19, 9.88, 29.38], [1.06, 9.88, 29.4], [1.06, 9.88, 27.3], [3.19, 9.88, 27.27], [3.19, 9.87, 25.14], [1.06, 9.87, 25.15], [1.06, 9.87, 22.98], [3.19, 9.88, 23.01], [3.19, 9.96, 20.96], [1.06, 9.95, 20.87], [3.2, 16.18, 31.38], [1.06, 16.18, 31.57], [1.06, 16.18, 29.38], [3.19, 16.18, 29.4], [3.19, 16.18, 27.3], [1.06, 16.18, 27.27], [1.06, 16.17, 25.19], [3.19, 16.17, 25.2], [3.19, 16.18, 23.11], [1.06, 16.19, 23.09], [1.06, 16.2, 21.05], [3.19, 16.21, 21.04], [1.06, 14.08, 31.38], [3.2, 14.08, 31.57], [3.19, 14.08, 29.38], [1.06, 14.08, 29.4], [1.06, 14.08, 27.3], [3.19, 14.08, 27.27], [3.19, 14.07, 25.18], [1.06, 14.07, 25.2], [1.06, 14.08, 23.1], [3.19, 14.09, 23.06], [3.19, 14.11, 20.94], [1.06, 14.15, 21.03], [1.06, 18.28, 31.38], [3.2, 18.28, 31.57], [3.19, 18.28, 29.38], [1.06, 18.28, 29.4], [1.06, 18.28, 27.3], [3.19, 18.28, 27.27], [3.19, 18.28, 25.2], [1.06, 18.28, 25.21], [1.06, 18.28, 23.13], [3.19, 18.28, 23.1], [3.19, 18.29, 21.03], [1.06, 18.28, 21.07]], "relaxed_positions_A": [[1.07, 1.23, 6.83], [1.07, 4.02, 6.83], [3.2, 0.0, 7.44], [3.2, 2.62, 7.54], [1.07, 5.25, 9.03], [1.07, 2.62, 9.16], [3.2, 1.41, 9.87], [3.2, 3.84, 9.87], [1.07, 3.85, 11.28], [1.07, 1.4, 11.28], [3.2, 2.62, 11.98], [3.2, 0.0, 12.08], [1.07, 2.62, 13.6], [1.07, 0.0, 13.7], [3.2, 4.06, 14.43], [3.2, 1.2, 14.4], [1.07, 1.23, 15.8], [1.06, 4.09, 15.86], [3.2, 5.28, 16.69], [3.2, 2.71, 16.57], [1.06, 5.37, 18.47], [1.06, 2.69, 18.21], [3.2, 1.41, 18.62], [3.2, 3.77, 19.1], [1.07, 6.48, 6.83], [1.07, 9.27, 6.83], [3.2, 5.25, 7.44], [3.2, 7.87, 7.54], [1.07, 10.5, 9.03], [1.07, 7.87, 9.16], [3.2, 6.66, 9.87], [3.2, 9.08, 9.87], [1.07, 9.1, 11.28], [1.07, 6.65, 11.28], [3.2, 7.87, 11.98], [3.2, 5.25, 12.08], [1.07, 7.87, 13.6], [1.07, 5.25, 13.7], [3.2, 9.28, 14.39], [3.2, 6.45, 14.42], [1.06, 6.44, 15.85], [1.06, 9.29, 15.82], [3.2, 10.49, 16.51], [3.2, 7.84, 16.54], [1.06, 10.51, 18.28], [1.06, 7.94, 18.1], [3.2, 6.95, 19.01], [3.2, 9.23, 18.67], [1.07, 11.72, 6.83], [1.07, 14.52, 6.83], [3.2, 10.5, 7.44], [3.2, 13.12, 7.54], [1.07, 15.74, 9.03], [1.07, 13.12, 9.16], [3.2, 11.91, 9.87], [3.2, 14.33, 9.87], [1.07, 14.34, 11.28], [1.07, 11.9, 11.28], [3.2, 13.12, 11.98], [3.2, 10.5, 12.08], [1.07, 13.12, 13.6], [1.07, 10.5, 13.7], [3.2, 14.55, 14.39], [3.2, 11.71, 14.39], [1.06, 11.69, 15.81], [1.07, 14.51, 15.78], [3.2, 15.77, 16.48], [3.2, 13.04, 16.58], [1.06, 15.76, 17.98], [1.06, 13.1, 18.25], [3.2, 11.92, 19.12], [3.2, 14.33, 18.63], [1.07, 16.97, 6.83], [1.07, 19.76, 6.83], [3.2, 15.75, 7.44], [3.2, 18.37, 7.54], [1.07, 0.0, 9.03], [1.07, 18.37, 9.16], [3.2, 17.16, 9.87], [3.2, 19.58, 9.87], [1.07, 19.59, 11.28], [1.07, 17.15, 11.28], [3.2, 18.37, 11.98], [3.2, 15.74, 12.08], [1.07, 18.37, 13.6], [1.07, 15.74, 13.7], [3.2, 19.72, 14.45], [3.2, 17.02, 14.44], [1.07, 17.01, 15.79], [1.07, 19.73, 15.81], [3.2, 20.96, 16.5], [3.2, 18.37, 16.94], [1.06, 0.01, 18.04], [1.06, 18.33, 19.2], [3.2, 16.67, 19.2], [3.2, 20.0, 19.21], [3.2, 20.36, 31.45], [1.07, 20.36, 31.63], [1.06, 20.36, 29.45], [3.2, 20.36, 29.47], [3.19, 20.36, 27.37], [1.06, 20.36, 27.34], [1.06, 20.38, 25.25], [3.19, 20.37, 25.27], [3.2, 20.38, 23.18], [1.06, 20.36, 23.14], [1.06, 20.36, 21.13], [3.19, 20.34, 21.1], [3.2, 3.57, 31.45], [1.07, 3.57, 31.63], [1.06, 3.57, 29.45], [3.2, 3.57, 29.47], [3.19, 3.57, 27.37], [1.06, 3.57, 27.34], [1.06, 3.57, 25.23], [3.19, 3.58, 25.23], [3.19, 3.54, 23.11], [1.06, 3.57, 23.07], [1.06, 3.44, 20.92], [3.19, 3.54, 21.02], [1.06, 1.47, 31.45], [3.2, 1.47, 31.63], [3.19, 1.47, 29.45], [1.06, 1.47, 29.47], [1.06, 1.47, 27.37], [3.2, 1.47, 27.34], [3.19, 1.48, 25.25], [1.06, 1.48, 25.27], [1.06, 1.48, 23.17], [3.19, 1.47, 23.1], [3.19, 1.43, 20.91], [1.06, 1.41, 21.06], [3.2, 7.76, 31.45], [1.07, 7.77, 31.63], [1.06, 7.76, 29.45], [3.2, 7.76, 29.47], [3.19, 7.77, 27.37], [1.06, 7.77, 27.34], [1.06, 7.77, 25.22], [3.19, 7.77, 25.21], [3.19, 7.76, 23.05], [1.06, 7.76, 23.04], [1.06, 7.81, 20.63], [3.19, 7.72, 20.94], [1.06, 5.66, 31.45], [3.2, 5.67, 31.63], [3.19, 5.67, 29.45], [1.06, 5.67, 29.47], [1.06, 5.67, 27.37], [3.2, 5.67, 27.34], [3.19, 5.68, 25.19], [1.06, 5.67, 25.22], [1.06, 5.68, 23.07], [3.2, 5.66, 23.07], [3.19, 5.61, 21.03], [1.06, 5.62, 20.93], [3.2, 11.96, 31.45], [1.07, 11.96, 31.63], [1.06, 11.96, 29.45], [3.2, 11.96, 29.47], [3.19, 11.97, 27.37], [1.06, 11.96, 27.34], [1.06, 11.96, 25.22], [3.19, 11.96, 25.23], [3.19, 11.98, 23.1], [1.06, 11.96, 23.07], [1.06, 12.07, 20.97], [3.19, 12.0, 21.04], [1.06, 9.86, 31.45], [3.2, 9.87, 31.63], [3.19, 9.86, 29.45], [1.06, 9.86, 29.47], [1.06, 9.87, 27.37], [3.2, 9.87, 27.34], [3.19, 9.85, 25.19], [1.06, 9.86, 25.22], [1.06, 9.85, 23.08], [3.2, 9.87, 23.04], [3.19, 9.9, 20.95], [1.06, 9.9, 20.93], [3.2, 16.16, 31.45], [1.07, 16.16, 31.63], [1.06, 16.16, 29.45], [3.2, 16.16, 29.47], [3.19, 16.16, 27.37], [1.06, 16.16, 27.34], [1.06, 16.14, 25.25], [3.19, 16.16, 25.26], [3.2, 16.15, 23.17], [1.06, 16.17, 23.13], [1.06, 16.18, 21.12], [3.19, 16.2, 21.08], [1.06, 14.06, 31.45], [3.2, 14.06, 31.63], [3.19, 14.06, 29.45], [1.06, 14.06, 29.47], [1.06, 14.06, 27.37], [3.2, 14.06, 27.34], [3.19, 14.06, 25.25], [1.06, 14.05, 25.27], [1.06, 14.06, 23.17], [3.19, 14.07, 23.11], [3.19, 14.09, 20.92], [1.06, 14.11, 21.08], [1.06, 18.26, 31.45], [3.2, 18.26, 31.63], [3.19, 18.26, 29.45], [1.06, 18.26, 29.47], [1.06, 18.26, 27.37], [3.2, 18.26, 27.34], [3.19, 18.26, 25.27], [1.06, 18.26, 25.27], [1.06, 18.26, 23.18], [3.19, 18.27, 23.16], [3.19, 18.28, 21.09], [1.06, 18.27, 21.13]], "largest_force_eV_per_A": 0.059}, "run_times": ["structure search with the learned potential PET-MAD and D3 (216 atoms): 498 s on 16 vCPUs (AMD EPYC).", "r²SCAN+rVV10 relaxation of a slab in our DFT code, 5 runs (96 to 216 atoms): 274 to 2,530 s each on 16 vCPUs (Intel Xeon).", "r²SCAN+rVV10 single point of a slab in our DFT code, 2 runs (216 atoms): 381 to 816 s each on 60 vCPUs (Intel Xeon).", "r²SCAN+rVV10 single point of a slab in our DFT code, 3 runs (96 to 120 atoms): 163 to 218 s each on 16 vCPUs (Intel Xeon)."]}